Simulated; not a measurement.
{"formula": "RuRh", "space_group": "P-3m1", "property": "electric field gradients and quadrupole couplings", "method": {"name": "r²SCAN", "program": "dft", "known_error": "In our tests on 74 crystals, 83 quadrupole couplings of various elements lay typically 10% from the measured ones, and within 25% four times in five, though small ones can be far off."}, "notes": ["The gradients are for atoms at rest. Vzz is the tensor's principal value of largest size. A coupling is the size of eQVzz/h, for the isotope's tabulated quadrupole moment Q (Stone, IAEA, INDC(NDS)-0833, 2021)."], "caution": "Some of these results are doubtful; see the notes after them.", "structure": {"cell": {"a": 2.706, "c": 8.592}, "sites": [["Ru", "2d", "1/3", "2/3", 0.1202], ["Rh", "2d", "1/3", "2/3", 0.6304]], "relaxed_in": "r²SCAN", "starting_structure": "a calculated one from the Alexandria database"}, "values": {"sites": {"Ru": {"Vzz_1e21_V_per_m2": 0.33, "asymmetry": 0.0, "Vzz_axis": "along c", "isotope": "101Ru", "quadrupole_coupling_size_MHz": 3.69, "highest_NQR_line_MHz": 1.11}, "Rh": {"Vzz_1e21_V_per_m2": 0.78, "asymmetry": 0.0}}}, "ground_state": {"method": "r²SCAN", "program": "dft", "energy_above_hull_meV_per_atom": 0, "magnetic_order": "none"}, "notes_on_the_results": {"notes": ["By Löwdin's projections, Ru's d orbitals hold 7.16 electrons, and dxy + dx²−y² − (dxz + dyz)/2 − dz² is +0.06, with z along the axis of Vzz. These counts move charge from anions to cations, so they compare only between sites with like neighbours, and to about 0.03 electron. A positive imbalance makes Vzz more positive, but uneven p orbitals, which aren't counted, often outweigh it.", "At Rh, a coarser mesh of k-points may change the gradient by up to a quarter, or by 0.04 × 10²¹ V/m² where it is small.", "The remaining notes are on the crystal's structure and ground state.", "Learned potentials relaxed some other structures of this formula and put them higher, and DFT didn't calculate them, so one may still be lower."]}, "run_times": {"this_property": ["r²SCAN single point with electric field gradients (4 atoms, 21,853 k-points): 29 s on 16 vCPUs (Intel Xeon).", "r²SCAN single point with electric field gradients (4 atoms, 7,200 k-points): 52 s on 4 vCPUs (Intel Xeon).", "r²SCAN single point (4 atoms, 4,608 k-points): 18 s on 4 vCPUs (AMD EPYC).", "Together these used 12 vCPU-minutes."]}}